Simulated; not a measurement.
{"formula": "BiScO3", "space_group": "R3c", "property": "point defect", "of": {"defect": "Zr on Sc's site"}, "method": {"name": "HSE06 supercell at one k-point, with the atoms held where r²SCAN left them after a search in PBEsol, and corrected for its size", "program": "VASP 6.6.1, with our DFT code for the band gap and the permittivities, and pydefect 0.10.1 for the correction"}, "notes": ["Charges from +1 to −1 were calculated, in a supercell of 60 atoms whose images lie 10.0 Å apart. There, at one mean-value k-point, away from Γ, VASP relaxed eleven defect structures with PBEsol, and then, with r²SCAN, the best at each charge that the defect held. A relaxation stops, often at its first step in the second functional, once it is predicted to gain under 4 meV more in the first or 8 meV in the second, and that gain is counted. One that runs out of steps may have up to 50 meV left. The size correction (after Kumagai and Oba) uses a static permittivity of 26 to 40 by axis.", "Where Zr has a partly filled d or f shell, its levels are less sure, since its structures and spins come from semilocal functionals, and a hybrid too can misplace such a shell.", "Each charge's spin was chosen at a k-point that splits degenerate levels, and in PBEsol unless another came close there, so a higher one may be the true one. Only the nearest neighbours are listed, so longer bonds may be left out.", "In such a compound of Bi, HSE06's gap may be too wide as well as too narrow, and the levels' depths err with it.", "The remaining notes are on the crystal's structure and ground state.", "With spin–orbit coupling a gap in r²SCAN is usually too narrow, so it needn't be nearer the real one than the gap without."], "caution": "Some of these results are doubtful; see the notes after them.", "values": {"host_band_gap_eV": 4.29, "stable_charges": null, "transition_levels": [{"charges": "+1/-1", "above_valence_band_eV": null, "below_conduction_band_eV": null}]}, "structure": {"cell": {"a": 5.756, "c": 14.423}, "sites": [["Bi", "6a", 0, 0, 0], ["Sc", "6a", 0, 0, 0.2148], ["O", "18b", 0.1013, 0.359, 0.2772]], "relaxed_in": "r²SCAN", "starting_structure": "a calculated one from the Materials Project"}, "ground_state": {"method": "r²SCAN", "program": "our DFT code", "energy_above_hull_meV_per_atom": 27, "magnetic_order": "none"}, "notes_on_the_results": {"notes": ["VASP then ran HSE06 on four of the defect's structures and on the perfect cell, with the atoms held. Those are the states that were stable in r²SCAN or might become so, with any other spin that lay lowest in PBEsol but that neither of the two could hold, and the hybrid hasn't tested any other charge. The valence-band top is the perfect cell's highest level, moved by r²SCAN's step from its k-point to the true top, and the gap of 4.3 eV is HSE06's by our DFT code. These values leave out spin–orbit coupling, which narrows the ground state's gap by 0.46 eV.", "As the Fermi level rises through the gap, the defect's charge seems to go from +1 to −1. (+1/−1) isn't settled: at a charge of 0, the study in r²SCAN, with self-interaction taken out, traps its electron, and the hybrid binds it less than that study does, and by under 0.6 eV if at all, on a structure from that study. Whatever that state's energy, the charges +1 and −1 cross 3.69 eV above the valence-band top and 0.60 eV below the conduction-band bottom, so the donor level is at least that deep. The charge of −1 may not be stable at all, since the state at a charge of 0 may lie lower.", "Counting from the valence-band top, the study from r²SCAN's energies, in the same gap, has (+1/−1) at 3.59 eV.", "At a charge of +1, it has 6 O at 2.05 to 2.18 Å, where Sc had 6 O at 2.05 to 2.19 Å. At a charge of −1, it has 6 O at 2.06 to 2.22 Å, where Sc had 6 O at 2.05 to 2.19 Å, and lies 0.3 Å off the site, and one Bi atom has moved 0.7 Å away from the defect's site.", "These further numbers aren't settled. A state at a charge of 0 isn't counted, since a carrier is bound less than in r²SCAN with its self-interaction taken out. If it is counted, then by HSE06's own states, at +1, 0 and −1, the metastable (+1/0) lies 0.34 eV below the conduction-band bottom.", "Another form of this crystal is 2 meV per atom lower, so this one may be unstable to a distortion that this supercell can't hold.", "The remaining notes are on the crystal's structure and ground state.", "Without spin–orbit coupling, a wide gap in r²SCAN of an oxide of Bi is typically within about 10% of the measured edge of absorption."], "on_the_method": {"known_error": "Twenty donors' levels were 0.13 eV from measured ones on average, but the eight deeper than 0.1 eV were 0.3 off and the worst 1.2."}}, "run_times": {"this_property": ["Our DFT code, r²SCAN single point (10 atoms, 4×4×4 k-mesh): 10 s on 4 vCPUs (Intel Xeon).", "Our DFT code, HSE06 single point with band energies (10 atoms, 50 k-points, bands at 4 k-points): 23 s on 16 vCPUs (AMD EPYC).", "Our DFT code, r²SCAN single point with band energies (10 atoms, 5×5×5 k-mesh, bands at 4 k-points): 6 s on 4 vCPUs (AMD EPYC 9R45).", "Our DFT code, r²SCAN DFPT Γ-point phonons, permittivity and Born charges with their ground state (10 atoms, 4×4×4 k-mesh, further k-points of its own for the field's response): 18 s on 16 vCPUs (AMD EPYC).", "pydefect, finite-size charge corrections, 21 runs: 2 to 4 s each on 4 vCPUs, summing to 52 s.", "Its runs, timed or not, include those on the perfect crystal, and the semilocal search for the defect's structures."]}}